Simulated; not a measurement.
{"step": "Ta(N(CH3)2)3(NH3)* → Ta(N(CH3)2)3(NH2)* + H*", "face": "ε-TaN(10-11)", "about": "Part of a network of reactions for the thermal atomic layer deposition of TaN on itself. The slab was cut from the crystal at rev-vdW-DF2's lattice (a = 5.210, c = 2.913 Å), and is 9.2 Å thick, with its lowest 58% of atoms held and N outermost. In rev-vdW-DF2 it had the lowest surface energy of 12 endings with the film's own formula, of 4 low-index faces that aren't polar, each in its smallest cell. In rev-vdW-DF2's tests of this slab with Cl, CO and an adatom, a finer k-mesh than the energies' moved an energy of adsorption by up to 0.02 eV (0.7%), a wider cell (where the site was the same) by 0.006 eV (0.3%), and more held layers by 0.03 eV (1.1%), where the percentages are of those energies' mean size. Vibrations are taken on a rigid slab, so by the reduced mass the stretch of a bond to one of its N, other than H's, can be a quarter or more too low. The film is taken to be this form of the crystal, though it may grow in another, or be amorphous.", "method": "Plane-wave PAW DFT in our DFT code. rev-vdW-DF2 made the structures and vibrations, from starts that learned potentials proposed, and r²SCAN+rVV10, optB88-vdW and RPBE are single points on those structures. optB88-vdW is close kin to rev-vdW-DF2, so their agreement shows little, and RPBE has no dispersion, so it binds large fragments too weakly. A star marks what is adsorbed. Each fragment is alone in its cell on a clean face, where a film that grows is crowded and rough. Energies are electronic, with no zero-point energy unless they say so. The slab is Ta84N84, with its lowest 98 atoms held, in a cell of 1.96 nm² by 27.5 Å, with a dipole correction. Its k-mesh is 2×2 shifted for structures and 2×2 shifted for energies, which are extrapolated from a Gaussian smearing of 0.2 eV. Each energy had a search for lower electronic states. rev-vdW-DF2's also tested for a magnet, and the other methods have spin only where it found one. Wavenumbers are with the slab held still, so by the reduced mass the stretch of a bond to one of its atoms is too low, by up to about half where that atom is much the lighter. Reactants and products are each at their lowest found, and apart, from runs that aren't among those timed here. Atoms count as bonded within 1.22 times the sum of their covalent radii plus 0.1 Å, and hollows of different stacking aren't told apart.", "search": "The learned potential PET-MAD began 18 scans and 40 guesses with the bonds half made, and refined the lowest, which it also tried at 24 other places. Another learned potential climbed from 32 copies of the lowest tops. DFT tried 2 of the lowest paths, and a lower one may exist. Moves between sites and conformers are taken to be faster than the step. One calculator jumped between all these structures, which is the likely cause of any warning on its trajectory's energy.", "known_errors": ["Against 15 barriers of small molecules on Ru, Rh, Ir and NiAl, derived from measurements (three are those of functionals that match molecular beams, one of them RPBE), the mean absolute error was 0.41 eV (46% of the mean size) in rev-vdW-DF2, 0.50 (55%) in r²SCAN+rVV10, 0.35 (39%) in optB88-vdW and 0.16 (18%) in RPBE. On average rev-vdW-DF2 put the 7 from the gas 0.56 eV (77%) too low, the 5 splittings on the surface 0.29 eV (31%) too low and the 3 recombinations 0.28 eV (22%) too high. In rev-vdW-DF2, 29 differences between them of over 0.2 eV (0.87 on average) were 58% off, and 86% had the right sign. So rev-vdW-DF2 missed our pass mark (0.2 eV and 25%, with differences under 50% off and 85% right in sign). RPBE met it. Trends between faces are barely tested. No measured case had a halogen, a precursor or a large ligand, or was on Mo or a silicide.", "In all 26 whole reactions that were checked against tabulated enthalpies (of metal halides, carbonyls and RuO₄), all four methods put the way from the gaseous precursor to the film too far uphill, by a mean 1.6 to 1.9 eV a molecule (47% to 57% of the mean size). Their spread doesn't show this error, and how it's shared among the steps is unknown.", "A random 162 steps were searched again on PET-MAD alone, about three times as hard and from another seed. In rev-vdW-DF2 its top was over 0.1 eV lower (about 14% of a typical barrier) in 24, and that much higher in 11. Only 10 of the lower ones were converged saddles that lead to the products, and those were at most 0.5 eV lower.", "As a test of the program alone, VASP made r²SCAN+rVV10 single points on the same structures for 1099 steps of smaller fragments without spin. Its barriers differed from our DFT code's by a mean 0.004 eV (0.6% of their mean size), and by at most 0.03."], "outcome": "The top is a saddle that was converged on DFT's forces, with a negative curvature along its mode. DFT relaxations from its two sides gave the structures before and after it. Those could stop at 0.05 eV/Å, so either may be a shelf and no true minimum.", "top_above_the_reactants_eV": {"rev-vdW-DF2": 0.47, "r²SCAN+rVV10": 0.44, "optB88-vdW": 0.48, "RPBE": 0.49, "range": "0.05 eV, 11% of their mean size (0.04 eV without RPBE)"}, "reaction_energy_eV": {"rev-vdW-DF2": -1.7, "r²SCAN+rVV10": -1.84, "optB88-vdW": -1.71, "RPBE": -1.55, "range": "0.29 eV, 17% of their mean size (0.14 eV without RPBE)", "signs": "agree"}, "rates": {"about": "By transition-state theory, at kT/h over the highest in free energy of the top and the two sides, with no tunnelling, diffusion or count of equivalent paths. Where two fragments meet, a constant is per site, and is to be multiplied by both coverages. The adsorbate's atoms vibrate harmonically on a rigid slab, with imaginary modes and those under 50 cm⁻¹ raised to that, which understates the entropy of what is loosely bound.", "°C": [200, 300, 400], "forward": {"rev-vdW-DF2_zero_point_change_to_the_top_eV": -0.19, "rev-vdW-DF2_prefactor_over_the_top_at_300_°C_per_s": "6.0e+12", "log10_rate_constant_per_s": {"rev-vdW-DF2": [9.7, 10.3, 10.7], "r²SCAN+rVV10": [10.1, 10.6, 11.0], "optB88-vdW": [9.6, 10.2, 10.7], "RPBE": [9.5, 10.1, 10.6], "range": [0.6, 0.5, 0.4], "range_without_RPBE": [0.5, 0.4, 0.3]}}, "backward": {"rev-vdW-DF2_zero_point_change_to_the_top_eV": -0.07, "rev-vdW-DF2_prefactor_over_the_top_at_300_°C_per_s": "3.9e+13", "log10_rate_constant_per_s": {"rev-vdW-DF2": [-8.9, -4.9, -2.1], "r²SCAN+rVV10": [-10.0, -5.8, -2.9], "optB88-vdW": [-9.0, -5.0, -2.2], "RPBE": [-7.4, -3.7, -1.1], "range": [2.6, 2.1, 1.8], "range_without_RPBE": [1.1, 0.9, 0.8]}}}, "in_rev-vdW-DF2": {"apart": {"Ta(N(CH3)2)3(NH3)*": "Ta to 1 N and 4 Ta; N to 1 Ta (×2)", "Ta(N(CH3)2)3(NH2)*": "Ta to 1 N and 4 Ta; N to 1 Ta (×3)", "H*": "H to 2 Ta"}, "along_the_path": {"before": {"eV_against_the_top_on_the_structures_mesh": -0.31, "parting_N29–H31_Å": 1.04, "bonded": "Ta to 4 Ta; N to 1 Ta (×2)"}, "top": {"eV_against_the_top_on_the_structures_mesh": 0.0, "parting_N29–H31_Å": 1.36, "bonded": "Ta to 4 Ta; N to 1 Ta (×2); H to 1 N"}, "after": {"eV_against_the_top_on_the_structures_mesh": -0.14, "parting_N29–H31_Å": 1.88, "bonded": "Ta to 4 Ta; N to 1 Ta (×2); H to 1 N"}}, "at_the_top": {"bonds_to_the_slab_Å": {"Ta1–Ta(s)": [2.86, 3.11, 3.31, 3.37], "N6–Ta(s)": [2.2], "N24–Ta(s)": [2.21], "H31–N(s)": [1.24]}, "own_bonds_Å": {"Ta1–N6": 2.37, "C2–N6": 1.49, "N6–C7": 1.48, "Ta1–C11": 2.67, "Ta1–N15": 1.98, "C11–N15": 1.46, "N15–C16": 1.45, "Ta1–N24": 2.24, "C20–N24": 1.49, "N24–C25": 1.48, "Ta1–N29": 2.16}, "bader_charge_e": -0.09, "bader_charges_e": {"Ta1": 1.53, "C2": 0.3, "N6": -1.18, "C7": 0.3, "C11": 0.29, "N15": -1.11, "C16": 0.35, "C20": 0.29, "N24": -1.18, "C25": 0.32, "N29": -1.19}, "work_function_eV": {"clean": 4.27, "with_it": 3.43}, "d_band_centre_of_the_bonded_atoms_when_clean_eV": 0.9, "largest_move_of_a_slab_atom_Å": 0.22, "wavenumbers_cm-1": "1049i 51 58 75 96 104 120 127 142 163 169 194 205 214 233 238 250 267 268 274 279 289 303 321 347 354 367 408 423 454 469 494 496 503 524 651 696 882 885 891 1001 1004 1038 1047 1073 1073 1081 1084 1107 1124 1127 1142 1188 1192 1239 1295 1339 1379 1381 1385 1388 1402 1406 1409 1417 1419 1423 1431 1433 1434 1441 1445 1449 1455 1465 1497 2854 2867 2872 2878 2893 2895 2907 2908 2925 2929 2935 2940 2950 3042 3045 3046 3050 3054 3347 3431", "structure_Å": "Ta1 0.00 0.00 1.56; C2 1.13 -2.92 2.20; H3 0.85 -2.83 3.26; H4 0.25 -3.20 1.62; H5 1.87 -3.73 2.11; N6 1.71 -1.64 1.72; C7 2.88 -1.38 2.59; H8 3.56 -2.25 2.57; H9 2.56 -1.23 3.63; H10 3.46 -0.51 2.25; C11 -0.50 -0.58 4.12; H12 -1.28 -0.11 4.74; H13 -0.03 -1.40 4.70; H14 0.28 0.19 3.96; N15 -1.06 -1.06 2.85; C16 -2.11 -2.03 3.08; H17 -2.52 -2.37 2.12; H18 -2.94 -1.59 3.67; H19 -1.72 -2.90 3.64; C20 -2.77 1.25 2.23; H21 -3.10 0.38 1.66; H22 -3.51 2.07 2.09; H23 -2.75 0.99 3.30; N24 -1.43 1.71 1.78; C25 -1.07 2.85 2.66; H26 -0.13 3.31 2.35; H27 -0.99 2.51 3.71; H28 -1.85 3.63 2.60; N29 1.64 1.31 2.06; H30 2.05 1.22 3.00; H31 2.44 0.83 1.07; H32 1.58 2.31 1.84; Ta(s) 1.33 1.11 -1.26; Ta(s) -1.07 -1.24 -0.78; Ta(s) 2.18 -1.62 -0.43; Ta(s) -1.33 2.01 -0.40; N(s) 2.83 0.31 0.01"}}, "notes": ["Whatever has over nine atoms other than H is in a wider cell than the rest. Each energy is taken against its own cell's clean slab."], "run_times": ["a search for a fragment's poses with the learned potential PET-MAD (200 atoms): 2,760 s on 16 vCPUs (Intel Xeon).", "a search for a step's saddles with the learned potential PET-MAD (200 atoms): 1,798 s on 16 vCPUs (Intel Xeon).", "rev-vdW-DF2 search for a saddle and its ends in our DFT code, with the learned potential PET-MAD choosing the steps (200 atoms): 3,266 s on 16 vCPUs (AMD EPYC).", "rev-vdW-DF2 relaxation of a slab in our DFT code (168 atoms): 202 s on 16 vCPUs (Intel Xeon).", "a run of our DFT code that needed more memory, 2 runs (168 to 200 atoms): 312 to 619 s each on 16 vCPUs (AMD EPYC).", "rev-vdW-DF2 single point on a slab in our DFT code, with a search for lower electronic states, 2 runs (168 to 200 atoms): 890 to 994 s each on 32 vCPUs (AMD EPYC, Intel Xeon).", "r²SCAN+rVV10 single point on a slab in our DFT code, with a search for lower electronic states, 2 runs (168 to 200 atoms): 664 to 1,000 s each on 16 vCPUs (AMD EPYC, Intel Xeon).", "optB88-vdW single point on a slab in our DFT code, with a search for lower electronic states, 2 runs (168 to 200 atoms): 262 to 496 s each on 16 vCPUs (Intel Xeon).", "RPBE single point on a slab in our DFT code, with a search for lower electronic states, 2 runs (168 to 200 atoms): 188 to 431 s each on 16 vCPUs (AMD EPYC, Intel Xeon).", "rev-vdW-DF2 single point on a slab in our DFT code, with a search for lower electronic states (168 atoms): 192 s on 16 vCPUs (AMD EPYC).", "searches for saddles and their ends with a learned potential, and not DFT (200 atoms): 35 s on one shared H100.", "rev-vdW-DF2 force constants of an adsorbate by finite differences in our DFT code, 6 runs (200 atoms): 2,519 to 4,061 s each on 16 vCPUs (AMD EPYC, Intel Xeon)."]}